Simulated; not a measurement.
{"material": "amorphous SiO₂/largely crystalline HfO₂ with an oxide layer of 75% Y and 25% Sc", "family": "dipole layers between amorphous silica and largely crystalline hafnia", "design": {"dopant": "Y", "codopant": "Sc", "share": 25}, "added_cations_1e14_per_cm2": {"Sc": 1.81, "Y": 5.44}, "method": "Learned potentials made this structure. NEP89 quenched the two films, and PET-MAD relaxed them, and then, with every mass set to 25 u, melted the middle of the stack at 5000 K, held it at 3200 K for 4.5 ps, cooled it to 1400 K in 9 ps and then to 100 K, and relaxed it. r²SCAN at 500 eV (PAW, Γ point, dipole correction) then relaxed it for up to 12 steps, towards 0.12 eV/Å. Atoms tagged 0 stayed where the potentials put them, and those tagged 2 moved as one body. The undoped stacks' and crystalline oxides' values were calculated beforehand in the DFT code, with the same PAW files. A threshold shift is the vacuum step of a blank, which is the same stack with a layer of HfO₂, less this stack's.", "check_against_measurements": "This method missed its check: for six elements, differences between mean shifts were 0.32 V off, where 0.25 was allowed and predicting no change gives 0.44. That supports a large change's direction, and not its size. The other quantities are unchecked. Measured with Sc alone, in other stacks: −0.05 V for a whole film of its oxide, with fixed charge taken out (Adachi et al., ECS Transactions 11(4), 157, 2007). Measured with Y alone, in other stacks: −0.14 V for 0.1 nm of its oxide, and −0.22 V for 0.7 nm (Zheng et al., IEEE Transactions on Electron Devices, 2022).", "limits": "There is no silicon channel, gate metal or fixed charge, and the layer was put at the interface by hand. The potentials have no explicit long-range electrostatics. PET-MAD's energies favour large dipoles more than r²SCAN's do, so it probably exaggerates differences between layers. The slab's free faces can set its gap. The melt's height is fixed by an assumed volume for each oxide, which the added thickness mostly repeats.", "note": "This is one small glass. Its step scatters from glass to glass by 0.6 to 1.2 V, depending on the layer, so only the mean of many is a prediction. A state's shares are as the DFT code divides it among the atoms, and another division would give other shares.", "zero_of_the_shifts": "The blank only adds HfO₂ to HfO₂, which should shift nothing, yet its vacuum step lies 0.26 ± 0.05 V from that of the stack with no layer, for an unknown cause. So the zero of these shifts is unsure by about that much, and those from the blank were mostly more negative than the measured ones.", "threshold_shift_of_all_cells_V": {"mean": -0.371, "standard_error": 0.071, "cells": 128, "mean_from_the_stack_with_no_layer": -0.106}, "r2SCAN": {"vacuum_step_hafnia_less_silica_eV": -0.052, "slab_gap_eV": 3.965, "highest_filled_state_shares": {"O": 0.93, "Si": 0.0, "Hf": 0.02, "Sc": 0.03, "Y": 0.01}, "lowest_empty_state_shares": {"O": 0.67, "Si": 0.31, "Hf": 0.0, "Sc": 0.0, "Y": 0.02}, "threshold_shift_V": -1.739, "largest_force_left_eV_per_angstrom": 0.111, "dopants": {"Sc": {"effective_coordination_number": 4.13, "oxygen_bond_angstrom": 2.033, "share_of_its_oxygens_on_Si": 0.5, "share_of_its_oxygens_on_Hf": 0.5}, "Y": {"effective_coordination_number": 5.62, "oxygen_bond_angstrom": 2.283, "share_of_its_oxygens_on_Si": 0.4, "share_of_its_oxygens_on_Hf": 0.6}}, "Si_O_Si_bridges": 41, "oxygens_on_one_Si": 14, "O_O_bonds": 0}, "structure_from_the_learned_potentials": {"cell_angstrom": [10.5, 10.5, 29.0], "elements": "O O Si O Si O Si O O O O Si O Si O O Si O O O O O O Si O O O O Si O O O Si Si Si O O Si O O Si O Si O O Si Si O O Si O Si Si O Si Si O O O O O O O O O O O Si O O Si Si Hf O O Hf O Hf Hf O O O O O O Hf O Hf O O O O O Hf Hf O Hf Hf O O Hf Hf O O Hf Hf Hf O O Hf O Hf O O O O O O Hf Hf O O O Hf O Hf O O O O O O O O O O O O Hf O O O Hf Hf O O O O O Sc O Y O Y O O Y O Y Y O Y O Sc", "tags": "11100011000100101010111111001111011110100100110001010000101110011011010122222211221222221121222212211121121121211122221212121121112111112112112111111111111111111111", "positions_angstrom": [[6.161, 1.136, 11.577], [3.098, 5.509, 10.118], [10.323, 6.571, 12.71], [10.055, 2.446, 9.053], [4.059, 4.326, 6.103], [10.076, 6.903, 7.895], [2.21, 6.593, 10.885], [7.465, 2.92, 10.368], [9.13, 8.247, 6.016], [6.52, 6.773, 7.858], [8.006, 0.011, 5.948], [4.338, 8.547, 10.589], [5.602, 4.932, 6.037], [1.937, 6.441, 5.795], [1.295, 7.411, 9.831], [5.473, 0.71, 6.686], [7.448, 5.629, 12.138], [7.048, 4.171, 8.09], [6.952, 7.11, 12.539], [9.766, 10.467, 7.801], [8.742, 0.646, 10.399], [5.249, 7.782, 9.54], [1.395, 0.801, 9.852], [2.966, 0.594, 9.45], [4.959, 3.793, 9.631], [9.079, 5.51, 12.391], [3.003, 5.303, 5.257], [2.064, 6.485, 7.42], [7.681, 1.636, 11.328], [6.876, 4.561, 13.232], [3.838, 1.404, 10.515], [10.111, 3.952, 18.415], [3.913, 1.186, 6.53], [7.002, 8.557, 11.796], [6.572, 4.052, 9.656], [5.394, 9.035, 11.739], [1.224, 5.902, 12.0], [9.46, 9.825, 6.311], [6.943, 5.346, 10.605], [7.665, 1.368, 8.143], [1.809, 9.397, 6.053], [7.643, 8.225, 10.274], [6.841, 5.403, 7.035], [6.835, 9.361, 8.062], [10.091, 7.986, 12.054], [0.943, 2.417, 9.991], [6.793, 7.977, 8.917], [0.389, 10.054, 5.527], [3.007, 0.001, 5.82], [4.268, 1.322, 14.628], [3.948, 2.685, 5.811], [3.448, 4.238, 9.165], [1.074, 7.456, 8.256], [0.328, 6.162, 5.49], [9.141, 1.09, 8.817], [9.542, 6.713, 6.368], [0.851, 2.764, 11.532], [3.537, 4.511, 7.584], [3.45, 9.572, 9.702], [0.979, 0.774, 15.93], [2.141, 3.295, 9.325], [3.166, 1.264, 7.975], [1.465, 8.93, 7.615], [4.334, 3.051, 12.408], [3.257, 7.694, 11.52], [2.218, 7.992, 5.291], [8.435, 1.868, 12.718], [4.636, 1.563, 11.888], [8.254, 5.712, 6.255], [1.517, 9.609, 13.778], [6.946, 0.243, 7.192], [0.574, 9.969, 15.071], [9.935, 8.769, 23.306], [2.931, 2.272, 21.737], [8.18, 4.676, 23.732], [8.184, 0.862, 22.217], [9.929, 2.274, 21.734], [4.682, 0.862, 22.22], [3.214, 3.94, 17.048], [3.959, 0.046, 15.537], [2.932, 7.52, 21.72], [1.183, 9.914, 23.738], [9.564, 9.255, 18.869], [8.186, 9.918, 23.738], [9.933, 4.992, 21.918], [6.434, 8.771, 23.31], [6.432, 10.246, 21.928], [1.185, 6.107, 22.2], [7.74, 3.682, 19.176], [8.092, 1.178, 20.062], [4.68, 9.917, 23.743], [10.041, 6.571, 17.682], [9.938, 7.52, 21.718], [2.934, 3.525, 23.318], [6.432, 3.528, 23.314], [8.181, 2.232, 23.689], [0.939, 6.656, 16.077], [9.931, 3.526, 23.316], [9.934, 10.246, 21.922], [6.707, 9.177, 18.972], [3.005, 1.795, 19.469], [8.479, 5.138, 17.869], [4.684, 2.23, 23.694], [4.394, 3.22, 18.747], [6.382, 7.325, 19.488], [1.183, 0.861, 22.216], [9.695, 2.444, 19.608], [1.186, 6.14, 20.129], [1.183, 7.471, 23.676], [10.194, 7.488, 19.499], [1.183, 4.67, 23.734], [5.04, 4.076, 14.091], [3.99, 0.638, 13.106], [1.552, 8.351, 18.969], [6.433, 4.993, 21.912], [8.186, 7.478, 23.671], [6.428, 2.273, 21.733], [2.935, 4.99, 21.92], [2.933, 7.005, 19.52], [8.184, 6.111, 22.198], [3.169, 5.747, 17.947], [4.684, 4.674, 23.734], [8.283, 6.521, 19.88], [2.933, 8.768, 23.308], [1.567, 4.702, 16.134], [4.721, 6.72, 16.699], [1.179, 2.227, 23.691], [4.758, 6.285, 20.171], [4.471, 7.978, 18.315], [6.595, 6.281, 17.75], [6.435, 7.523, 21.719], [1.996, 2.593, 17.834], [9.708, 1.287, 17.975], [1.039, 1.27, 20.024], [8.63, 2.081, 15.413], [4.888, 4.752, 16.029], [4.686, 7.477, 23.671], [3.153, 0.193, 18.338], [6.184, 2.43, 19.532], [2.933, 10.245, 21.924], [7.408, 10.084, 16.361], [4.759, 1.07, 20.207], [4.683, 6.109, 22.199], [8.059, 10.485, 18.194], [8.725, 4.585, 16.036], [3.41, 2.708, 14.958], [6.364, 1.236, 18.02], [0.135, 6.54, 14.286], [5.235, 8.217, 15.576], [8.744, 3.553, 14.144], [7.808, 9.676, 12.575], [3.577, 8.713, 14.216], [9.616, 10.175, 14.373], [1.956, 3.817, 13.161], [0.172, 3.434, 14.208], [2.833, 7.256, 15.704], [5.072, 9.956, 17.401], [3.642, 5.242, 13.564], [0.09, 2.846, 16.403], [1.006, 10.276, 17.999], [5.795, 1.884, 14.575], [10.005, 10.073, 12.28], [0.599, 8.776, 16.195], [7.742, 0.573, 14.679]]}, "structure_after_r2SCAN": {"cell_angstrom": [10.5, 10.5, 29.0], "elements": "O O Si O Si O Si O O O O Si O Si O O Si O O O O O O Si O O O O Si O O O Si Si Si O O Si O O Si O Si O O Si Si O O Si O Si Si O Si Si O O O O O O O O O O O Si O O Si Si Hf O O Hf O Hf Hf O O O O O O Hf O Hf O O O O O Hf Hf O Hf Hf O O Hf Hf O O Hf Hf Hf O O Hf O Hf O O O O O O Hf Hf O O O Hf O Hf O O O O O O O O O O O O Hf O O O Hf Hf O O O O O Sc O Y O Y O O Y O Y Y O Y O Sc", "tags": "11100011000100101010111111001111011110100100110001010000101110011011010122222211221222221121222212211121121121211122221212121121112111112112112111111111111111111111", "positions_angstrom": [[6.184, 1.075, 11.422], [3.14, 5.508, 10.099], [10.346, 6.594, 12.622], [10.055, 2.446, 9.053], [4.059, 4.326, 6.103], [10.076, 6.903, 7.895], [2.244, 6.58, 10.87], [7.487, 2.942, 10.358], [9.13, 8.247, 6.016], [6.52, 6.773, 7.858], [8.006, 0.011, 5.948], [4.351, 8.542, 10.587], [5.602, 4.932, 6.037], [1.937, 6.441, 5.795], [1.338, 7.41, 9.815], [5.473, 0.71, 6.686], [7.488, 5.662, 12.075], [7.048, 4.171, 8.09], [7.001, 7.13, 12.52], [9.766, 10.467, 7.801], [8.756, 0.637, 10.373], [5.25, 7.789, 9.524], [1.391, 0.788, 9.82], [2.959, 0.576, 9.434], [4.972, 3.771, 9.597], [9.115, 5.538, 12.271], [3.003, 5.303, 5.257], [2.064, 6.485, 7.42], [7.693, 1.628, 11.28], [6.93, 4.586, 13.152], [3.843, 1.421, 10.443], [10.229, 4.016, 18.217], [3.913, 1.186, 6.53], [7.031, 8.575, 11.789], [6.576, 4.057, 9.65], [5.403, 9.013, 11.747], [1.235, 5.884, 11.942], [9.46, 9.825, 6.311], [6.938, 5.378, 10.558], [7.665, 1.368, 8.143], [1.809, 9.397, 6.053], [7.649, 8.238, 10.261], [6.841, 5.403, 7.035], [6.835, 9.361, 8.062], [10.123, 7.995, 11.93], [0.949, 2.408, 9.977], [6.793, 7.977, 8.917], [0.389, 10.054, 5.527], [3.007, 0.001, 5.82], [4.343, 1.349, 14.509], [3.948, 2.685, 5.811], [3.46, 4.224, 9.163], [1.074, 7.456, 8.256], [0.328, 6.162, 5.49], [9.141, 1.09, 8.817], [9.542, 6.713, 6.368], [0.886, 2.712, 11.521], [3.537, 4.511, 7.584], [3.448, 9.563, 9.711], [1.098, 0.835, 15.744], [2.131, 3.309, 9.308], [3.166, 1.264, 7.975], [1.465, 8.93, 7.615], [4.459, 3.076, 12.263], [3.277, 7.686, 11.509], [2.218, 7.992, 5.291], [8.424, 1.873, 12.667], [4.689, 1.575, 11.783], [8.254, 5.712, 6.255], [1.589, 9.669, 13.586], [6.946, 0.243, 7.192], [0.695, 10.015, 14.914], [10.048, 8.834, 23.084], [3.045, 2.336, 21.515], [8.294, 4.74, 23.51], [8.297, 0.926, 21.995], [10.043, 2.338, 21.512], [4.796, 0.926, 21.998], [3.307, 4.03, 16.89], [4.047, 0.072, 15.413], [3.045, 7.584, 21.498], [1.297, 9.978, 23.516], [9.675, 9.308, 18.642], [8.3, 9.982, 23.516], [10.047, 5.057, 21.696], [6.547, 8.835, 23.088], [6.545, 10.311, 21.706], [1.298, 6.172, 21.978], [7.874, 3.741, 19.008], [8.193, 1.235, 19.851], [4.793, 9.982, 23.521], [10.17, 6.616, 17.494], [10.052, 7.584, 21.496], [3.047, 3.59, 23.096], [6.546, 3.593, 23.091], [8.294, 2.296, 23.467], [1.076, 6.702, 15.925], [10.045, 3.59, 23.094], [10.048, 10.311, 21.7], [6.814, 9.249, 18.806], [3.112, 1.877, 19.272], [8.588, 5.209, 17.706], [4.798, 2.294, 23.472], [4.505, 3.31, 18.549], [6.491, 7.389, 19.288], [1.297, 0.925, 21.994], [9.788, 2.516, 19.407], [1.305, 6.207, 19.911], [1.296, 7.536, 23.454], [10.313, 7.558, 19.3], [1.297, 4.734, 23.512], [5.078, 4.114, 13.946], [4.035, 0.67, 12.996], [1.657, 8.436, 18.788], [6.547, 5.058, 21.69], [8.299, 7.542, 23.449], [6.542, 2.337, 21.511], [3.048, 5.054, 21.698], [3.04, 7.094, 19.321], [8.297, 6.175, 21.976], [3.208, 5.84, 17.735], [4.798, 4.739, 23.512], [8.396, 6.583, 19.663], [3.046, 8.833, 23.086], [1.685, 4.739, 15.862], [4.846, 6.796, 16.502], [1.292, 2.291, 23.468], [4.865, 6.345, 19.945], [4.588, 8.045, 18.105], [6.7, 6.338, 17.554], [6.548, 7.587, 21.497], [2.098, 2.668, 17.649], [9.818, 1.351, 17.79], [1.156, 1.325, 19.817], [8.7, 2.09, 15.321], [4.962, 4.817, 15.856], [4.8, 7.541, 23.449], [3.262, 0.273, 18.159], [6.29, 2.502, 19.327], [3.046, 10.309, 21.702], [7.46, 10.088, 16.216], [4.88, 1.139, 19.979], [4.797, 6.173, 21.977], [8.174, 10.542, 18.01], [8.763, 4.626, 15.886], [3.48, 2.739, 14.803], [6.489, 1.326, 17.81], [0.161, 6.605, 14.189], [5.373, 8.225, 15.326], [8.734, 3.575, 14.071], [7.843, 9.702, 12.537], [3.69, 8.77, 14.044], [9.71, 10.199, 14.268], [1.967, 3.842, 13.13], [0.16, 3.5, 14.077], [2.959, 7.304, 15.49], [5.187, 10.049, 17.278], [3.694, 5.264, 13.379], [0.178, 2.889, 16.238], [1.121, 10.363, 17.828], [5.864, 1.905, 14.441], [10.095, 10.074, 12.197], [0.767, 8.825, 16.03], [7.822, 0.583, 14.556]]}, "run_times": ["melt and quench of 2 cells with the learned potential PET-MAD, 64 runs (164 atoms): 2,374 to 6,176 s each on 4 vCPUs (AMD EPYC, Intel Xeon).", "r²SCAN relaxation, 128 runs (164 atoms): 116 to 1,543 s each on 16 vCPUs (AMD EPYC, Intel Xeon).", "HSE06 single point, 4 runs (164 atoms): 417 to 856 s each on 16 vCPUs (AMD EPYC, Intel Xeon)."]}